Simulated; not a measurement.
{"material": "amorphous Ho₀.₇Mg₀.₃O₁.₃₅ on Si₃Ge", "family": "amorphous insulators on silicon, germanium and other cubic channels", "design": {"channel": "Si3Ge", "host": "Ho", "guest": "Mg", "share": 0.3, "nitrogen": 0}, "what": "one cell of amorphous Ho₀.₇Mg₀.₃O₁.₃₅", "formula": "Ho30Mg13O58", "method": "Quenched from the melt with the learned potential PET-MAD, which also gave the vibrations, and relaxed with its cell in r²SCAN (our DFT code). The gap with vibrations is from one snapshot, so its difference from the gap at rest is noisy. A gap is at Γ. It passes over one filled level for every 20 anions, and up to as many empty ones that are spread over fewer than ten atoms. The optical permittivity is from r²SCAN in VASP.", "check_against_measurements": {"summary": "This method failed its check, against internal photoemission from one group on 12 channels and photoemission from seven groups on silicon. Between channels, a change in the insulator's conduction edge over the channel's valence edge was 0.68 eV off (root mean square), where 0.5 was allowed and predicting no change gives 0.70. A change of insulator was 0.69 eV off for electrons, against 0.64, and 0.87 for holes, against 0.92. Without silica, both were about twice as far off as predicting no change. Against internal photoemission, the conduction edges of insulators other than silica lay 0.5 eV too low on silicon, on average, and 0.5 eV too high on germanium. Barriers for holes were 0.7 eV too high on average, and Al₂O₃'s and HfO₂'s on silicon 0.9 to 2.3 eV too high. Nine of the alloy channels weren't compared, SiGe among them. The channel's gap, which the barrier for electrons subtracts, is unchecked, as are the density, the permittivity and the bonds.", "properties": {}}, "known_limit": "Where our DFT code holds a lanthanide's 4f shell in the core, it uses pslibrary's PAW files with an added f projector. That projector was set by agreement with VASP, so a repeat in VASP isn't wholly independent.", "caveats": ["The learned potential treated Ho as Y. DFT has Ho with its 4f shell in the core, so the edges leave out any 4f levels.", "By our own rule, a cell is partly crystallised if its cations' strongest Bragg peak is over half a perfect crystal's. Glassy ones have 0.15 to 0.4 of it, and some lie between.", "The hybrid's gaps of these glasses can miss those of real films by about 2 eV either way. Silica's is 9.9 eV against a measured 8.9 (Afanas'ev and Stesmans, 2000)."], "quench_ps": 13.8, "partly_crystallised": false, "density_g_cm3": 7.151, "optical_permittivity_zz": 3.543, "gap_ev": {"r2scan": 3.802, "hse06": 4.783, "dielectric_dependent_pbe0": 5.806, "dielectric_dependent_pbe0_with_vibrations": 5.572}, "cations": {"Ho": {"anions_around": 5.9, "median_bond_angstrom": 2.264}, "Mg": {"anions_around": 4.308, "median_bond_angstrom": 1.975}}, "largest_force_left_ev_angstrom": 0.046, "structure_from_learned_potential": {"lattice_angstrom": [[11.386, 0.0, 0.0], [0.0, 11.386, 0.0], [0.0, 0.0, 11.386]], "sites_fractional": [["Ho", 0.1436, 0.5575, 0.3521], ["Ho", 0.6402, 0.46, 0.4916], ["O", 0.7722, 0.2114, 0.3256], ["Mg", 0.0141, 0.0778, 0.4901], ["Ho", 0.416, 0.6797, 0.5472], ["O", 0.7801, 0.0719, 0.0725], ["O", 0.6842, 0.943, 0.2748], ["Ho", 0.6274, 0.7627, 0.3274], ["O", 0.3451, 0.3563, 0.1475], ["O", 0.7882, 0.4495, 0.3571], ["Ho", 0.0041, 0.4366, 0.0609], ["O", 0.6595, 0.2742, 0.5787], ["O", 0.0075, 0.903, 0.9417], ["Mg", 0.6693, 0.6918, 0.6973], ["Ho", 0.0742, 0.1099, 0.9063], ["Ho", 0.7513, 0.2202, 0.9499], ["Mg", 0.8526, 0.9284, 0.0095], ["Mg", 0.775, 0.8855, 0.5533], ["O", 0.7273, 0.6722, 0.1862], ["O", 0.0243, 0.7041, 0.4163], ["Ho", 0.5962, 0.9611, 0.0998], ["O", 0.5388, 0.7963, 0.653], ["O", 0.7839, 0.7514, 0.445], ["O", 0.0729, 0.2455, 0.0393], ["O", 0.2467, 0.0241, 0.9435], ["Mg", 0.1577, 0.0378, 0.311], ["O", 0.2019, 0.4526, 0.6884], ["O", 0.4648, 0.8325, 0.4179], ["Ho", 0.3435, 0.7907, 0.2739], ["O", 0.6383, 0.6165, 0.8494], ["Ho", 0.9551, 0.8954, 0.7533], ["Ho", 0.142, 0.6103, 0.7763], ["O", 0.4024, 0.0246, 0.7029], ["Ho", 0.841, 0.0472, 0.2495], ["Ho", 0.4279, 0.4916, 0.2761], ["O", 0.1463, 0.4785, 0.9386], ["O", 0.2095, 0.9068, 0.199], ["O", 0.4695, 0.9084, 0.9116], ["O", 0.8772, 0.0663, 0.8305], ["Ho", 0.6165, 0.6799, 0.0358], ["Ho", 0.7843, 0.4727, 0.8162], ["O", 0.2582, 0.1441, 0.2321], ["O", 0.6201, 0.2763, 0.1009], ["O", 0.5523, 0.3456, 0.3386], ["Ho", 0.5194, 0.2378, 0.7181], ["Mg", 0.4219, 0.0817, 0.9139], ["O", 0.0282, 0.735, 0.6675], ["O", 0.2732, 0.7359, 0.677], ["O", 0.068, 0.3943, 0.2459], ["Mg", 0.5133, 0.5145, 0.7857], ["Ho", 0.2421, 0.1142, 0.6461], ["O", 0.4756, 0.5043, 0.6198], ["Ho", 0.4424, 0.2009, 0.2437], ["Ho", 0.4845, 0.3604, 0.9966], ["O", 0.4493, 0.082, 0.0921], ["O", 0.0059, 0.1151, 0.3261], ["Ho", 0.9119, 0.6214, 0.5602], ["O", 0.0131, 0.4651, 0.4968], ["O", 0.26, 0.7179, 0.4318], ["Ho", 0.9358, 0.3242, 0.3791], ["O", 0.9291, 0.8756, 0.1708], ["O", 0.1385, 0.2272, 0.7675], ["O", 0.376, 0.4863, 0.8768], ["O", 0.2179, 0.728, 0.9365], ["O", 0.49, 0.5412, 0.0858], ["O", 0.701, 0.8565, 0.9716], ["O", 0.6071, 0.3708, 0.8372], ["Ho", 0.0245, 0.362, 0.673], ["Mg", 0.2542, 0.3586, 0.8328], ["Ho", 0.2944, 0.5709, 0.0246], ["Mg", 0.1826, 0.2824, 0.1713], ["O", 0.9134, 0.9806, 0.5776], ["O", 0.3872, 0.2446, 0.8713], ["O", 0.9604, 0.528, 0.7481], ["Mg", 0.6995, 0.3483, 0.2375], ["O", 0.7402, 0.5522, 0.6287], ["O", 0.6668, 0.0171, 0.6012], ["O", 0.8525, 0.2992, 0.7722], ["O", 0.5072, 0.7967, 0.1624], ["O", 0.0262, 0.6314, 0.1476], ["Ho", 0.8107, 0.1501, 0.659], ["Ho", 0.0929, 0.8031, 0.0767], ["Ho", 0.1454, 0.8195, 0.5431], ["Mg", 0.6324, 0.1998, 0.4272], ["O", 0.5343, 0.6012, 0.3967], ["O", 0.3632, 0.2548, 0.608], ["O", 0.9585, 0.225, 0.551], ["O", 0.6124, 0.1159, 0.8463], ["O", 0.1763, 0.0121, 0.4819], ["O", 0.1439, 0.9581, 0.723], ["Ho", 0.8943, 0.7127, 0.2664], ["Ho", 0.3008, 0.8717, 0.8198], ["O", 0.298, 0.4667, 0.4151], ["Ho", 0.4946, 0.9752, 0.5351], ["Mg", 0.3266, 0.4147, 0.5733], ["Ho", 0.6235, 0.9251, 0.7975], ["Mg", 0.2865, 0.0308, 0.1059], ["O", 0.7806, 0.8175, 0.7143], ["O", 0.829, 0.4052, 0.998], ["O", 0.4965, 0.1041, 0.3974], ["O", 0.282, 0.6205, 0.2117]]}, "structure_after_r2scan": {"lattice_angstrom": [[11.386, -0.054, -0.005], [-0.054, 11.351, -0.013], [-0.005, -0.013, 11.125]], "sites_fractional": [["Ho", 0.143, 0.5587, 0.3523], ["Ho", 0.6403, 0.4616, 0.4903], ["O", 0.775, 0.215, 0.3192], ["Mg", 0.0171, 0.081, 0.4938], ["Ho", 0.4154, 0.6809, 0.5472], ["O", 0.7803, 0.072, 0.0758], ["O", 0.6871, 0.9435, 0.2832], ["Ho", 0.627, 0.7619, 0.3289], ["O", 0.3434, 0.3584, 0.1442], ["O", 0.7911, 0.4534, 0.3577], ["Ho", 0.0034, 0.4362, 0.0622], ["O", 0.6619, 0.2757, 0.5774], ["O", 0.0077, 0.9007, 0.9426], ["Mg", 0.6716, 0.6909, 0.6958], ["Ho", 0.0724, 0.1088, 0.9059], ["Ho", 0.7489, 0.2199, 0.9523], ["Mg", 0.8524, 0.9297, 0.0086], ["Mg", 0.7741, 0.8857, 0.551], ["O", 0.7245, 0.6725, 0.1854], ["O", 0.0242, 0.7039, 0.4165], ["Ho", 0.5993, 0.9641, 0.1041], ["O", 0.5399, 0.7947, 0.6521], ["O", 0.7835, 0.7465, 0.4465], ["O", 0.0689, 0.2455, 0.0387], ["O", 0.2459, 0.0259, 0.9396], ["Mg", 0.1584, 0.0387, 0.3101], ["O", 0.1993, 0.452, 0.687], ["O", 0.464, 0.8324, 0.4179], ["Ho", 0.3437, 0.7904, 0.2718], ["O", 0.6401, 0.6159, 0.851], ["Ho", 0.9556, 0.8945, 0.7519], ["Ho", 0.1419, 0.6092, 0.777], ["O", 0.404, 0.0236, 0.7038], ["Ho", 0.8435, 0.0471, 0.2533], ["Ho", 0.4267, 0.4925, 0.2752], ["O", 0.1464, 0.4761, 0.9396], ["O", 0.2097, 0.9054, 0.1983], ["O", 0.4687, 0.9041, 0.912], ["O", 0.8798, 0.0651, 0.831], ["Ho", 0.6126, 0.6851, 0.0355], ["Ho", 0.7836, 0.4723, 0.8212], ["O", 0.2605, 0.1454, 0.2313], ["O", 0.6146, 0.2723, 0.0993], ["O", 0.554, 0.35, 0.335], ["Ho", 0.522, 0.2371, 0.716], ["Mg", 0.4254, 0.0797, 0.9105], ["O", 0.0279, 0.7329, 0.6691], ["O", 0.2722, 0.7347, 0.6772], ["O", 0.0683, 0.3958, 0.2466], ["Mg", 0.5153, 0.5146, 0.7845], ["Ho", 0.2458, 0.1129, 0.6491], ["O", 0.4773, 0.5051, 0.6164], ["Ho", 0.4436, 0.2046, 0.2391], ["Ho", 0.4831, 0.3621, 0.9949], ["O", 0.451, 0.079, 0.092], ["O", 0.0089, 0.119, 0.3261], ["Ho", 0.9125, 0.6186, 0.5609], ["O", 0.013, 0.4649, 0.4993], ["O", 0.2599, 0.7178, 0.4311], ["Ho", 0.9351, 0.326, 0.3786], ["O", 0.9294, 0.8746, 0.1746], ["O", 0.137, 0.2249, 0.766], ["O", 0.3758, 0.4856, 0.8733], ["O", 0.2166, 0.7263, 0.9383], ["O", 0.4887, 0.5434, 0.0848], ["O", 0.6991, 0.859, 0.9728], ["O", 0.6074, 0.3703, 0.836], ["Ho", 0.0227, 0.3619, 0.6768], ["Mg", 0.254, 0.3563, 0.8318], ["Ho", 0.2937, 0.569, 0.0235], ["Mg", 0.1815, 0.2823, 0.1721], ["O", 0.9123, 0.9819, 0.576], ["O", 0.3882, 0.2435, 0.8696], ["O", 0.9598, 0.5271, 0.7551], ["Mg", 0.7028, 0.3545, 0.2298], ["O", 0.7423, 0.5491, 0.6309], ["O", 0.6659, 0.0169, 0.5997], ["O", 0.8501, 0.2987, 0.7777], ["O", 0.509, 0.7997, 0.1638], ["O", 0.0221, 0.6296, 0.1461], ["Ho", 0.8095, 0.1494, 0.6605], ["Ho", 0.091, 0.8004, 0.0791], ["Ho", 0.1459, 0.8192, 0.5441], ["Mg", 0.6352, 0.2028, 0.4218], ["O", 0.5335, 0.6024, 0.3961], ["O", 0.3649, 0.2542, 0.6066], ["O", 0.9542, 0.227, 0.5526], ["O", 0.6142, 0.1147, 0.8447], ["O", 0.1782, 0.0127, 0.4837], ["O", 0.1442, 0.9545, 0.7211], ["Ho", 0.8916, 0.7109, 0.2671], ["Ho", 0.2986, 0.8703, 0.822], ["O", 0.296, 0.4669, 0.4133], ["Ho", 0.4948, 0.9779, 0.5318], ["Mg", 0.3272, 0.4143, 0.5731], ["Ho", 0.622, 0.9231, 0.7963], ["Mg", 0.2885, 0.0303, 0.1044], ["O", 0.7803, 0.8192, 0.7159], ["O", 0.824, 0.4031, 0.0092], ["O", 0.4988, 0.1059, 0.3925], ["O", 0.2811, 0.6209, 0.2113]]}, "run_times": ["r²SCAN and HSE06 on the channel's crystal in our DFT code (8 atoms): 120 s on 16 vCPUs (Intel Xeon).", "melt, quench and vibrations of the glass with PET-MAD, 6 runs (101 atoms): 1,040 to 2,885 s each on 4 vCPUs (AMD EPYC, Intel Xeon).", "r²SCAN relaxation of the glass in our DFT code, 6 runs (101 atoms): 132 to 506 s each on 16 vCPUs (AMD EPYC, Intel Xeon).", "levels of the glass in our DFT code, once with HSE06 and twice with dielectric-dependent PBE0, 6 runs (101 atoms): 210 to 585 s each on 16 vCPUs (AMD EPYC, Intel Xeon).", "melt and quench of the insulator on the channel with PET-MAD, 10 runs (224 atoms): 573 to 1,198 s each on 16 vCPUs (AMD EPYC, Intel Xeon).", "r²SCAN relaxation of the stack in our DFT code, 10 runs (224 atoms): 198 to 534 s each on 16 vCPUs (AMD EPYC, Intel Xeon)."]}